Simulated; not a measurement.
{"formula": "NbCoNiRh", "space_group": "Pmmm", "property": "plasma frequency and Fermi velocity", "method": {"name": "r²SCAN", "program": "The DFT code and BoltzTraP2 26.3.1", "known_error": "In our tests on 28 metals, its plasma frequencies missed the measured ones by 13% in the median and were mostly too high, most of all in the magnets Fe and FeSn, at 1.7 and 2.6 times the measured."}, "notes": ["BoltzTraP2 interpolated the bands from 637 irreducible k-points. The sums over the Fermi surface are at 300 K, without spin–orbit coupling. The plasma frequency is Drude's, unscreened. All electrons are taken to have one mean free path λ, which isn't calculated. Correlations that make electrons heavier are left out.", "These are the figures of the magnetic order that is given, and can change much with that order.", "The remaining notes are on the crystal's structure and ground state.", "r²SCAN puts the magnetic metals Cr, Fe and Co too low in energy beside many of their compounds, so one that has been made can seem unstable, most of all where that element is among its competing phases.", "r²SCAN can give a metal moments that are too large, or that the real one lacks, and can choose the wrong order."], "structure": {"cell": {"a": 3.669, "b": 3.73, "c": 3.77}, "sites": [["Nb", "1a", 0, 0, 0], ["Co", "1f", 0.5, 0.5, 0], ["Ni", "1g", 0, 0.5, 0.5], ["Rh", "1d", 0.5, 0, 0.5]], "relaxed_in": "r²SCAN", "starting_structure": "a calculated one from the Alexandria database"}, "values": {"plasma_frequency_eV": 3.74, "rms_fermi_velocity_1e5_m_per_s": 4.74, "resistivity_times_mean_free_path_1e-16_ohm_m2": 18.6, "lowest_plasma_frequency_eV": 3.38, "highest_plasma_frequency_eV": 3.97, "resistivity_times_mean_free_path_along_best_axis_1e-16_ohm_m2": 17.0, "resistivity_times_mean_free_path_along_worst_axis_1e-16_ohm_m2": 22.9, "spin_polarisation_of_current_percent": -34}, "ground_state": {"method": "r²SCAN", "program": "dft", "energy_above_hull_meV_per_atom": 19, "magnetic_order": "ferromagnetic"}, "notes_on_the_results": {"notes": ["The plasma frequency is 3.97 eV along c, 3.85 along b and 3.38 along a, with a root mean square of 3.74.", "The resistivity times λ is 17.0 × 10⁻¹⁶ Ω m² along b, 17.1 along c and 22.9 along a, with a harmonic mean of 18.6.", "The mean plasma frequency is 2.15 eV for the majority spin and 3.07 eV for the minority spin, which add in squares. In these sums the two spins have 0.04 and 0.27 states per eV and atom, with root-mean-square velocities of 7.74 and 4.15 × 10⁵ m/s. With one relaxation time, the current's spin polarisation is 34%, in favour of the minority spin."]}, "run_times": {"this_property": ["r²SCAN single point with band energies, 3 runs (4 atoms, 4,056 k-points, spin-polarised): from 15 s (bands at 244 k-points) to 18 s (bands at 320 k-points) on 16 vCPUs (AMD EPYC), summing to 48 s.", "BoltzTraP2, band interpolation and Boltzmann transport, 2 runs (4 atoms, 13 bands): 15 s (244 irreducible k-points) and 18 s (637 irreducible k-points) on 4 vCPUs (AMD EPYC).", "Together these used 15 vCPU-minutes."]}}